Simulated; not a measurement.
{"formula": "SrFeSbO5", "space_group": "C2/c", "property": "electric field gradients and quadrupole couplings", "method": {"name": "r²SCAN+U (U = 2.5 eV on Fe)", "program": "dft", "known_error": "In our tests on 74 crystals, none a known magnet or with a U, 83 quadrupole couplings lay typically 10% from the measured ones, but small ones can be far off, and in four salts with nearly degenerate d orbitals Fe's Mössbauer splittings were mostly 1.6 to 3 times too large."}, "notes": ["The gradients are for atoms at rest. Vzz is the tensor's principal value of largest size. A coupling is the size of eQVzz/h, for the isotope's tabulated quadrupole moment Q (Stone, IAEA, INDC(NDS)-0833, 2021). A site's number counts its element's sites in the structure's order.", "Spin–orbit coupling is left out, which can move the gradients at and beside Sb. In our tests it moved some heavy elements' by next to nothing, and Bi's in Bi₂Se₃ by over half.", "The gradients are those of the magnetic state, whose order, uneven filling of the orbitals or slight distortion can give a site a gradient or an asymmetry that the structure's symmetry forbids. Where it makes a site's atoms differ, the largest is given. An NQR line leaves out the hyperfine field of that order, which would split it.", "The remaining notes are on the crystal's structure and ground state.", "In our tests on oxides, the gap in r²SCAN with a U missed measured ones by 0.5 eV on average, and was about as often too wide as too narrow.", "r²SCAN+U can choose the wrong magnetic order, or give one to a crystal that really has none."], "caution": "Some of these results are doubtful; see the notes after them.", "structure": {"cell": {"a": 6.887, "b": 9.395, "c": 7.4, "beta": 113.45}, "sites": [["Sr", "4e", 0, 0.3328, 0.25], ["Fe", "4e", 0, 0.6869, 0.25], ["Sb", "4a", 0, 0, 0], ["O", "4e", 0, 0.0696, 0.25], ["O", "8f", 0.0979, 0.1963, 0.5974], ["O", "8f", 0.1994, 0.4416, 0.9185]], "relaxed_in": "r²SCAN+U (U = 2.5 eV on Fe)", "starting_structure": "a calculated one from the Alexandria database"}, "values": {"sites": {"Sr": {"Vzz_1e21_V_per_m2": 12.3, "asymmetry": 0.07, "isotope": "87Sr", "quadrupole_coupling_size_MHz": 91.0, "highest_NQR_line_MHz": 15.2}, "Fe": {"Vzz_1e21_V_per_m2": 2.89, "asymmetry": 0.99}, "Sb": {"Vzz_1e21_V_per_m2": 1.3, "asymmetry": 0.73, "Vzz_axis": "at 88° to its shortest bond (to O)", "isotope": "121Sb", "quadrupole_coupling_size_MHz": 17.0, "highest_NQR_line_MHz": 4.7}, "O1": {"Vzz_1e21_V_per_m2": 11.7, "asymmetry": 0.5, "isotope": "17O", "quadrupole_coupling_size_MHz": 7.25, "highest_NQR_line_MHz": 2.08}, "O2": {"Vzz_1e21_V_per_m2": 8.07, "asymmetry": 0.22, "isotope": "17O", "quadrupole_coupling_size_MHz": 5.0, "highest_NQR_line_MHz": 1.48}, "O3": {"Vzz_1e21_V_per_m2": 8.83, "asymmetry": 0.21, "isotope": "17O", "quadrupole_coupling_size_MHz": 5.46, "highest_NQR_line_MHz": 1.62}}}, "ground_state": {"method": "r²SCAN+U", "program": "dft", "energy_above_hull_meV_per_atom": 18, "magnetic_order": "antiferromagnetic"}, "notes_on_the_results": {"notes": ["By Löwdin's projections, Sb's p orbital along the axis of Vzz holds 0.58 electrons, and the two across it 0.58 each on average. These counts move charge from anions to cations, so they compare only between sites with like neighbours, and to about 0.03 electron. In our tests an imbalance of under 0.2 electron followed the gradient poorly.", "Where the asymmetry is near 1, Vzz's sign and axis say little."]}, "run_times": {"this_property": ["r²SCAN+U single point with electric field gradients (32 atoms, 96 k-points, spin-polarised): 49 s on 16 vCPUs (AMD EPYC).", "r²SCAN+U single point (32 atoms, 96 k-points, spin-polarised): 91 s on 16 vCPUs (Intel Xeon).", "Together these used 37 vCPU-minutes."]}}